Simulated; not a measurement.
{"formula": "Fr2NaBi", "space_group": "P6_3/mmc", "property": "band gap", "method": {"name": "HSE06, without phonons or spin–orbit coupling, but for the values that name the coupling", "program": "dft", "known_error": "In our tests on 27 semiconductors to which it gave under 1 eV, HSE06 missed the measured gap by 0.2 eV on average."}, "notes": ["The change that spin–orbit coupling makes to the gap is from HSE06 made self-consistent with it.", "In our tests on 16 gaps under 4 eV, HSE06 with the coupling was 0.2 eV narrower than measured on average, and it can be 1 eV narrower in an ionic crystal.", "The remaining notes are on the crystal's structure and ground state.", "Nearly all the compounds of Fr from which the hull is built are copies of like elements' compounds, so a missing competing phase is likelier than usual."], "caution": "Some of these results are doubtful; see the notes after them.", "structure": {"cell": {"a": 5.879, "c": 13.107}, "sites": [["Fr", "4f", "1/3", "2/3", 0.588], ["Na", "2b", 0, 0, 0.25], ["Bi", "2c", "1/3", "2/3", 0.25]], "relaxed_in": "r²SCAN+rVV10", "starting_structure": "a guess, made by putting other elements into another crystal's structure, with its cell estimated from like compounds, by learned potentials and a fit to DFT's volumes"}, "values": {"band_gap_eV": 0.28, "gap_type": "indirect, but nearly direct", "valence_top_at": "H", "conduction_bottom_at": "Γ", "least_direct_gap_eV": 0.29, "least_direct_gap_at": "Γ", "band_gap_with_spin_orbit_eV": 0.0}, "ground_state": {"method": "r²SCAN+rVV10", "program": "dft", "energy_above_hull_meV_per_atom": 1, "band_gap_eV": 0.15, "band_gap_with_spin_orbit_eV": 0.0, "magnetic_order": "none"}, "notes_on_the_results": {"notes": ["With the coupling, any gap is under 0.05 eV.", "The remaining notes are on the crystal's structure and ground state.", "Spin–orbit coupling takes the ground state's density of states at the Fermi level from 0.00 to 0.08 per eV per atom."]}, "run_times": {"this_property": ["HSE06 single point with band energies, 6 runs (8 atoms): from 17 s (32 k-points, bands at 3 k-points) to 38 s (50 k-points, bands at 3 k-points) on 32 vCPUs (Intel Xeon), summing to 3.2 min.", "HSE06 single point with band energies, 3 runs (8 atoms, 18 k-points, bands at 3 k-points): 13 to 35 s each on 16 vCPUs, summing to 72 s.", "HSE06+SOC single point with band energies (8 atoms, 32 k-points, bands at 3 k-points): 7.6 h on 8 vCPUs (Intel Xeon).", "Together these used 63 vCPU-hours."]}}